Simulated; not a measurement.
{"formula": "Pb(OH)Cl", "space_group": "C2/m", "property": "large polarons", "method": {"name": "r²SCAN+rVV10, by Fröhlich's model and Feynman's solution of it, from the band masses, the Born charges and the vibrations at Γ, with the response to a field in r²SCAN", "program": "dft", "known_error": "In our tests on six simple semiconductors and halides, the electrons' coupling lay within 20% of the value that follows from measurements in five (listed by Devreese, arXiv:cond-mat/0004497) and was half of it in CuCl (whose measured phonon we took from memory), and holes, edges of d or f bands and compounds of Pb, Bi or Po weren't tested."}, "notes": ["Spin–orbit coupling is left out. Where an edge is made of the levels of Pb, other than s levels, it can change that carrier's mass severalfold, and the other values change with the mass.", "Masses are in electron masses, at the polar phonons' energy from each band edge, and α is the Fröhlich coupling. The model leaves out short-range forces, which can trap a carrier whatever its α.", "Here k is in the reciprocal vectors of the cell that is given.", "The remaining notes are on the crystal's structure and ground state.", "The gap in r²SCAN+rVV10 is typically 20 to 30% too narrow, by our tests.", "With spin–orbit coupling a gap in r²SCAN+rVV10 is usually too narrow, so it needn't be nearer the real one than the gap without."], "caution": "Some of these results are doubtful; see the notes after them.", "structure": {"cell": {"a": 10.811, "b": 3.996, "c": 7.202, "beta": 117.46}, "sites": [["Pb", "4i", 0.1716, 0, 0.2379], ["O", "4i", 0.2002, 0, 0.5875], ["H", "4i", 0.1177, 0, 0.6078], ["Cl", "4i", 0.4334, 0, 0.1928]], "relaxed_in": "r²SCAN+rVV10", "starting_structure": "a measured one from the Crystallography Open Database"}, "values": {"electron_frohlich_coupling": 2.69, "electron_polaron_binding_meV": 85, "electron_polaron_mass_m_e": 0.77, "hole_frohlich_coupling": 5.08, "hole_polaron_binding_meV": 169, "hole_polaron_mass_m_e": null, "mean_longitudinal_polar_phonon_meV": 30}, "ground_state": {"method": "r²SCAN+rVV10", "program": "dft", "energy_above_hull_meV_per_atom": 0, "magnetic_order": "none"}, "notes_on_the_results": {"notes": ["ε∞ is 4.32 and ε₀ is 20.4, and 1/ε∞ − 1/ε₀, as a mean over directions, is 0.182. The longitudinal polar modes that screen most lie between 18 and 78 meV. One mean stands for them only roughly.", "Electrons, at a point near k = (1.03, 0, −0.35): the conductivity mass is 0.42, and α uses ⟨√m⟩² = 0.45. Summed over the polar modes, α is 2.69, and with a mean phonon of 30 meV the length √(ħ/2mω) is 16.7 Å. The polaron is bound by 84.6 meV, and its mass is 0.77. By direction and band, the masses run from about 0.28 to 1.0 or more, so one mass stands for them only roughly.", "Holes, at a point near k = (1, 0, −0.33): the conductivity mass is 1.2, and α uses ⟨√m⟩² = 1.6. Summed over the polar modes, α is 5.08, and with a mean phonon of 31 meV the length √(ħ/2mω) is 8.8 Å. The polaron is bound by 169 meV, and its mass is 17. With the band's anisotropy, the coupling is taken to add to the polaron's mass as α = 6.99 would in a round band. By direction and band, the masses run from about 0.48 to 4.6 or more, so one mass stands for them only roughly. The polaron's mass counts as no value, since at so strong a coupling it rises steeply with any error in α, and the carrier may trap itself."]}, "run_times": {"this_property": ["r²SCAN+rVV10 finite-difference Γ-point phonons with their ground state (8 atoms, 72 k-points): 35 s on 16 vCPUs (AMD EPYC).", "r²SCAN DFPT permittivity and Born charges with their ground state (8 atoms, 72 k-points, further k-points of its own for the field's response): 13 s on 16 vCPUs (AMD EPYC).", "r²SCAN+rVV10 single point with band energies, 2 runs (8 atoms, 72 k-points, bands at 197 k-points): 6 s each on 16 vCPUs (AMD EPYC).", "r²SCAN+rVV10 single point with band energies, 2 runs (8 atoms, 72 k-points, bands at 1 k-point): 6 s each on 4 vCPUs (AMD EPYC).", "Together these used 17 vCPU-minutes."]}}